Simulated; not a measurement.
{"material": "In₀.₁₈₇₅Ga₀.₈₁₂₅N/In₀.₃₁₂₅Al₀.₆₈₇₅N on ZnO(0001)", "family": "junctions of wurtzite nitrides and oxides", "design": {"substrate": "ZnO", "face": "0001", "first": "In0.1875Ga0.8125N", "second": "In0.3125Al0.6875N"}, "junction": "In₀.₁₈₇₅Ga₀.₈₁₂₅N/In₀.₃₁₂₅Al₀.₆₈₇₅N on ZnO(0001)", "substrate": "ZnO", "face": "0001", "method": "VASP 6.6.1, with our DFT code for larger cells. Each layer is strained to the substrate's lattice and relaxed in r²SCAN+rVV10. Its band edges are HSE06's, plus the shift that spin–orbit coupling gives the valence edge in r²SCAN. In the first layer, the runs without and with the coupling were repeated with a tighter solver, and the shift is from those. A superlattice of the two, relaxed in r²SCAN, lines them up. An alloy's conduction edge is the centre of its lowest unfolded valley. For both layers, our DFT code then relaxed the small cell and several random ones of 256 atoms in r²SCAN+rVV10, under the same strain, and calculated their levels in HSE06. The random cells' mean edges take the place of the small cell's. They are lined up with that cell by the mean potential at their atoms. The two programs' energies are matched at the small cell's highest filled and lowest empty levels, and our DFT code's unfolded weights are scaled to match VASP's in the small cell. The superlattice, the spin–orbit shift and the structures that are shown are the small cell's.", "check_against_measurements": {"summary": "Against ten measured wurtzite junctions, all with GaN or ZnO as one side, changes in the barrier for holes were worse than predicting none. That comes from ScAlN on GaN, which missed a second-hand value (Jin et al., 2020, as quoted by Lonergan et al., 2026) by 0.79 eV. Our DFT code gives the same barrier within 0.01, and the cause is unchecked. Scandium was left out of these rules after that was seen. The other nine missed by 0.07 on average, where their measured barriers average only 0.11 and none is over 0.25, so they miss the bar too. Of four barriers for electrons, two came out at about half the measured value, and one at over twice it. Larger barriers are unchecked, and the gaps weren't scored.", "properties": {"barrier for electrons": {"bar": "missed, with only four measured junctions against the six needed, which were 0.18 eV off on barriers that average 0.33", "least_change_taken_as_resolved": "0.35 eV"}, "barrier for holes": {"bar": "missed, with an error in a change of 0.25 eV, or 0.09 without one junction with scandium, where predicting no change has 0.17 and the bar is half of that", "least_change_taken_as_resolved": "0.35 eV"}}, "failed": {"barrier for holes, counting one junction with scandium, which was then left out of the family": "an error in a change of 0.25 eV, against a bar of 0.09 and 0.17 for predicting no change"}}, "limits": "The atoms are at rest and the interfaces abrupt. Each layer is taken as coherent and uniform, whether or not it could be grown so. This method's gaps are mostly too small, by up to about 0.3 eV in cubic III–V compounds, 0.5 in cubic II–VI ones and 0.9 in ZnO, so it can close a narrow gap that is really open. On this polar face the layers' polarisation gives them fields. The barriers are the steps at the interfaces, without those. In both layers, the small cell lines indium up in a chain, which tends to lift and split its top valence levels. That is why the edges are from larger cells. The splitting and the structures that are shown, the superlattice's too, have the chain, and aren't the random alloy's. The random cells' standard errors are only from the scatter between them, and their edges aren't known to have converged with their size. In the second layer, the highest level of some random cells is a tail state with little of Γ's weight, and their band itself lies lower. The line-up is the mean over two cuts of the alloy's cell, of which the first is shown. The check against measurements was made without the larger cells or the tighter solver, so it doesn't test those steps.", "definition": "A barrier is the step in energy that a carrier meets in passing from the first layer into the second, as the mean of the superlattice's two interfaces. For electrons it is the second layer's conduction edge less the first's, and for holes the first layer's valence edge less the second's.", "barriers_eV": {"HSE06": {"electrons": 0.366, "holes": 0.328}, "HSE06 with spin–orbit coupling": {"electrons": 0.366, "holes": 0.329}}, "alignment_as_calculated": "of type I, with both carriers in the first layer, though its smaller barrier is near enough to zero for the method's error to change the type", "fields_along_0001_in_the_superlattices_layers_MV_per_cm": [-1.1, 2.6], "first_layer": {"material": "In0.1875Ga0.8125N", "cell": "one special quasirandom structure of 32 atoms, and 6 random cells of 256 for its edges", "unstrained_a_by_Vegards_law_A": 3.25, "mean_strain_in_plane_percent": -0.68, "strain_along_growth_axis_percent": 0.55, "mean_tensile_stress_in_plane_GPa": -2.5, "mean_bond_lengths_A": {"Ga–N": 1.956, "In–N": 2.104}, "band_gap_eV": {"HSE06": 2.496, "HSE06 with spin–orbit coupling": 2.498}, "standard_errors_of_the_random_cells_mean_eV": {"valence_edge": 0.006, "conduction_edge": 0.004, "gap": 0.01}, "small_cells_HSE06_valleys_above_its_own_conduction_edge_eV": {"Γ": [0.0], "U": [2.51, 2.48, 2.51], "K": [3.51], "M": [3.6, 3.6, 3.6]}, "small_cells_r2SCAN_splitting_of_top_two_valence_bands_by_strain_and_its_low_symmetry_eV": 0.076, "small_cells_own_highest_level_above_the_valence_edge_eV": 0.084, "structure_before_relaxing": {"cell_A": [[6.456, 0.0, 0.0], [-3.228, 5.591, 0.0], [0.0, 0.0, 10.605]], "symbols": ["In", "N", "Ga", "N", "Ga", "N", "Ga", "N", "Ga", "N", "Ga", "N", "Ga", "N", "Ga", "N", "In", "N", "Ga", "N", "Ga", "N", "Ga", "N", "Ga", "N", "In", "N", "Ga", "N", "Ga", "N"], "positions_A": [[0.0, 1.864, 1.326], [0.0, 1.864, 3.314], [1.614, 0.932, 3.977], [1.614, 0.932, 0.663], [0.0, 1.864, 6.628], [0.0, 1.864, 8.617], [1.614, 0.932, 9.279], [1.614, 0.932, 5.965], [-1.614, 4.659, 1.326], [-1.614, 4.659, 3.314], [0.0, 3.727, 3.977], [0.0, 3.727, 0.663], [-1.614, 4.659, 6.628], [-1.614, 4.659, 8.617], [0.0, 3.727, 9.279], [0.0, 3.727, 5.965], [3.228, 1.864, 1.326], [3.228, 1.864, 3.314], [4.842, 0.932, 3.977], [4.842, 0.932, 0.663], [3.228, 1.864, 6.628], [3.228, 1.864, 8.617], [4.842, 0.932, 9.279], [4.842, 0.932, 5.965], [1.614, 4.659, 1.326], [1.614, 4.659, 3.314], [3.228, 3.727, 3.977], [3.228, 3.727, 0.663], [1.614, 4.659, 6.628], [1.614, 4.659, 8.617], [3.228, 3.727, 9.279], [3.228, 3.727, 5.965]]}, "structure_after_relaxing": {"cell_A": [[6.456, 0.0, 0.0], [-3.228, 5.591, 0.0], [0.0, 0.0, 10.62]], "symbols": ["In", "N", "Ga", "N", "Ga", "N", "Ga", "N", "Ga", "N", "Ga", "N", "Ga", "N", "Ga", "N", "In", "N", "Ga", "N", "Ga", "N", "Ga", "N", "Ga", "N", "In", "N", "Ga", "N", "Ga", "N"], "positions_A": [[0.0, 1.859, 1.363], [-0.0, 1.861, 3.505], [1.626, 0.909, 4.06], [1.599, 0.827, 0.518], [0.0, 1.869, 6.627], [-0.0, 1.875, 8.596], [1.606, 0.919, 9.224], [1.617, 0.915, 6.024], [-1.598, 4.676, 1.266], [-1.516, 4.725, 3.245], [-0.0, 3.762, 4.002], [0.0, 3.82, 0.589], [-1.601, 4.654, 6.682], [-1.606, 4.649, 8.62], [-0.0, 3.734, 9.262], [-0.0, 3.74, 5.979], [3.228, 1.845, 1.311], [3.228, 1.756, 3.435], [4.83, 0.909, 4.06], [4.857, 0.827, 0.518], [3.228, 1.85, 6.681], [3.228, 1.866, 8.64], [4.85, 0.919, 9.224], [4.839, 0.915, 6.024], [1.598, 4.676, 1.266], [1.516, 4.725, 3.245], [3.228, 3.764, 4.021], [3.228, 3.836, 0.613], [1.601, 4.654, 6.682], [1.606, 4.649, 8.62], [3.228, 3.744, 9.26], [3.228, 3.728, 6.144]]}}, "second_layer": {"material": "In0.3125Al0.6875N", "cell": "one special quasirandom structure of 32 atoms, and 12 random cells of 256 for its edges", "unstrained_a_by_Vegards_law_A": 3.24, "mean_strain_in_plane_percent": -0.37, "strain_along_growth_axis_percent": 0.7, "mean_tensile_stress_in_plane_GPa": -0.7, "mean_bond_lengths_A": {"Al–N": 1.917, "In–N": 2.11}, "band_gap_eV": {"HSE06": 3.191, "HSE06 with spin–orbit coupling": 3.193}, "standard_errors_of_the_random_cells_mean_eV": {"valence_edge": 0.027, "conduction_edge": 0.011, "gap": 0.035}, "small_cells_HSE06_valleys_above_its_own_conduction_edge_eV": {"Γ": [0.0], "U": [2.06, 2.05, 2.06], "K": [2.68], "M": [2.93, 2.88, 2.93]}, "small_cells_r2SCAN_splitting_of_top_two_valence_bands_by_strain_and_its_low_symmetry_eV": 0.051, "small_cells_own_highest_level_above_the_valence_edge_eV": 0.248, "structure_before_relaxing": {"cell_A": [[6.456, 0.0, 0.0], [-3.228, 5.591, 0.0], [0.0, 0.0, 10.427]], "symbols": ["In", "N", "Al", "N", "In", "N", "Al", "N", "In", "N", "Al", "N", "Al", "N", "Al", "N", "Al", "N", "In", "N", "Al", "N", "Al", "N", "In", "N", "Al", "N", "Al", "N", "Al", "N"], "positions_A": [[0.0, 1.864, 1.303], [0.0, 1.864, 3.258], [1.614, 0.932, 3.91], [1.614, 0.932, 0.652], [0.0, 1.864, 6.517], [0.0, 1.864, 8.472], [1.614, 0.932, 9.124], [1.614, 0.932, 5.865], [-1.614, 4.659, 1.303], [-1.614, 4.659, 3.258], [0.0, 3.727, 3.91], [0.0, 3.727, 0.652], [-1.614, 4.659, 6.517], [-1.614, 4.659, 8.472], [0.0, 3.727, 9.124], [0.0, 3.727, 5.865], [3.228, 1.864, 1.303], [3.228, 1.864, 3.258], [4.842, 0.932, 3.91], [4.842, 0.932, 0.652], [3.228, 1.864, 6.517], [3.228, 1.864, 8.472], [4.842, 0.932, 9.124], [4.842, 0.932, 5.865], [1.614, 4.659, 1.303], [1.614, 4.659, 3.258], [3.228, 3.727, 3.91], [3.228, 3.727, 0.652], [1.614, 4.659, 6.517], [1.614, 4.659, 8.472], [3.228, 3.727, 9.124], [3.228, 3.727, 5.865]]}, "structure_after_relaxing": {"cell_A": [[6.456, 0.0, 0.0], [-3.228, 5.591, 0.0], [0.0, 0.0, 10.477]], "symbols": ["In", "N", "Al", "N", "In", "N", "Al", "N", "In", "N", "Al", "N", "Al", "N", "Al", "N", "Al", "N", "In", "N", "Al", "N", "Al", "N", "In", "N", "Al", "N", "Al", "N", "Al", "N"], "positions_A": [[0.012, 1.876, 1.272], [0.129, 1.949, 3.453], [1.653, 0.951, 3.967], [1.749, 0.984, 0.517], [0.044, 1.858, 6.575], [-0.0, 1.847, 8.701], [1.639, 0.924, 9.121], [1.778, 0.867, 5.858], [-1.638, 4.654, 1.337], [-1.622, 4.653, 3.501], [0.014, 3.747, 4.036], [-0.024, 3.758, 0.428], [-1.597, 4.671, 6.523], [-1.625, 4.669, 8.452], [-0.013, 3.743, 9.073], [0.014, 3.874, 5.919], [3.206, 1.881, 1.217], [3.091, 1.96, 3.17], [4.79, 0.948, 3.969], [4.699, 1.003, 0.54], [3.224, 1.855, 6.59], [3.209, 1.862, 8.478], [4.803, 0.931, 9.113], [4.718, 0.857, 6.086], [1.629, 4.636, 1.276], [1.62, 4.506, 3.417], [3.213, 3.701, 4.008], [3.241, 3.577, 0.461], [1.614, 4.649, 6.59], [1.618, 4.65, 8.503], [3.231, 3.708, 9.056], [3.232, 3.708, 5.948]]}}, "superlattice_before_relaxing": {"cell_A": [[6.456, 0.0, 0.0], [-3.228, 5.591, 0.0], [0.0, 0.0, 31.646]], "symbols": ["In", "N", "Ga", "N", "Ga", "N", "Ga", "N", "Ga", "N", "Ga", "N", "Ga", "N", "Ga", "N", "In", "N", "Ga", "N", "Ga", "N", "Ga", "N", "Ga", "N", "In", "N", "Ga", "N", "Ga", "N", "In", "N", "Ga", "N", "Ga", "N", "Ga", "N", "In", "N", "Ga", "N", "Ga", "N", "In", "N", "In", "N", "Al", "N", "In", "N", "Al", "N", "In", "N", "Al", "N", "Al", "N", "Al", "N", "Al", "N", "In", "N", "Al", "N", "Al", "N", "In", "N", "Al", "N", "Al", "N", "Al", "N", "In", "N", "Al", "N", "In", "N", "Al", "N", "Al", "N", "In", "N", "In", "N", "Al", "N"], "positions_A": [[0.0, 1.859, 1.363], [-0.0, 1.861, 3.505], [1.626, 0.909, 4.06], [1.599, 0.827, 0.518], [0.0, 1.869, 6.627], [-0.0, 1.875, 8.596], [1.606, 0.919, 9.224], [1.617, 0.915, 6.024], [-1.598, 4.676, 1.266], [-1.516, 4.725, 3.245], [-0.0, 3.762, 4.002], [0.0, 3.82, 0.589], [-1.601, 4.654, 6.682], [-1.606, 4.649, 8.62], [-0.0, 3.734, 9.262], [-0.0, 3.74, 5.979], [3.228, 1.845, 1.311], [3.228, 1.756, 3.435], [4.83, 0.909, 4.06], [4.857, 0.827, 0.518], [3.228, 1.85, 6.681], [3.228, 1.866, 8.64], [4.85, 0.919, 9.224], [4.839, 0.915, 6.024], [1.598, 4.676, 1.266], [1.516, 4.725, 3.245], [3.228, 3.764, 4.021], [3.228, 3.836, 0.613], [1.601, 4.654, 6.682], [1.606, 4.649, 8.62], [3.228, 3.744, 9.26], [3.228, 3.728, 6.144], [0.0, 1.859, 11.983], [-0.0, 1.861, 14.126], [1.626, 0.909, 14.68], [1.599, 0.827, 11.138], [-1.598, 4.676, 11.886], [-1.516, 4.725, 13.865], [-0.0, 3.762, 14.622], [0.0, 3.82, 11.209], [3.228, 1.845, 11.932], [3.228, 1.756, 14.055], [4.83, 0.909, 14.68], [4.857, 0.827, 11.138], [1.598, 4.676, 11.886], [1.516, 4.725, 13.865], [3.228, 3.764, 14.641], [3.228, 3.836, 11.233], [0.012, 1.876, 17.203], [0.129, 1.949, 19.384], [1.653, 0.951, 19.897], [1.749, 0.984, 16.447], [0.044, 1.858, 22.506], [-0.0, 1.847, 24.632], [1.639, 0.924, 25.051], [1.778, 0.867, 21.788], [-1.638, 4.654, 17.268], [-1.622, 4.653, 19.431], [0.014, 3.747, 19.966], [-0.024, 3.758, 16.359], [-1.597, 4.671, 22.454], [-1.625, 4.669, 24.383], [-0.013, 3.743, 25.003], [0.014, 3.874, 21.85], [3.206, 1.881, 17.147], [3.091, 1.96, 19.101], [4.79, 0.948, 19.899], [4.699, 1.003, 16.471], [3.224, 1.855, 22.521], [3.209, 1.862, 24.408], [4.803, 0.931, 25.043], [4.718, 0.857, 22.016], [1.629, 4.636, 17.207], [1.62, 4.506, 19.347], [3.213, 3.701, 19.938], [3.241, 3.577, 16.391], [1.614, 4.649, 22.52], [1.618, 4.65, 24.433], [3.231, 3.708, 24.987], [3.232, 3.708, 21.878], [0.012, 1.876, 27.68], [0.129, 1.949, 29.861], [1.653, 0.951, 30.374], [1.749, 0.984, 26.924], [-1.638, 4.654, 27.745], [-1.622, 4.653, 29.908], [0.014, 3.747, 30.443], [-0.024, 3.758, 26.836], [3.206, 1.881, 27.624], [3.091, 1.96, 29.578], [4.79, 0.948, 30.376], [4.699, 1.003, 26.948], [1.629, 4.636, 27.684], [1.62, 4.506, 29.824], [3.213, 3.701, 30.415], [3.241, 3.577, 26.868]]}, "superlattice_after_relaxing": {"cell_A": [[6.456, 0.0, 0.0], [-3.228, 5.591, 0.0], [0.0, 0.0, 31.646]], "symbols": ["In", "N", "Ga", "N", "Ga", "N", "Ga", "N", "Ga", "N", "Ga", "N", "Ga", "N", "Ga", "N", "In", "N", "Ga", "N", "Ga", "N", "Ga", "N", "Ga", "N", "In", "N", "Ga", "N", "Ga", "N", "In", "N", "Ga", "N", "Ga", "N", "Ga", "N", "In", "N", "Ga", "N", "Ga", "N", "In", "N", "In", "N", "Al", "N", "In", "N", "Al", "N", "In", "N", "Al", "N", "Al", "N", "Al", "N", "Al", "N", "In", "N", "Al", "N", "Al", "N", "In", "N", "Al", "N", "Al", "N", "Al", "N", "In", "N", "Al", "N", "In", "N", "Al", "N", "Al", "N", "In", "N", "In", "N", "Al", "N"], "positions_A": [[0.052, 1.883, 1.405], [0.013, 1.862, 3.54], [1.627, 0.905, 4.09], [1.637, 0.85, 0.504], [-0.0, 1.869, 6.617], [0.001, 1.877, 8.573], [1.606, 0.919, 9.178], [1.617, 0.909, 6.039], [-1.591, 4.691, 1.263], [-1.508, 4.733, 3.249], [0.0, 3.761, 4.022], [0.011, 3.833, 0.61], [-1.597, 4.65, 6.681], [-1.603, 4.647, 8.605], [0.003, 3.733, 9.231], [-0.003, 3.739, 5.985], [3.211, 1.875, 1.409], [3.228, 1.761, 3.508], [4.842, 0.902, 4.067], [4.86, 0.845, 0.745], [3.232, 1.846, 6.666], [3.23, 1.865, 8.616], [4.853, 0.917, 9.178], [4.844, 0.911, 6.026], [1.608, 4.66, 1.331], [1.525, 4.705, 3.295], [3.249, 3.774, 4.05], [3.233, 3.831, 0.611], [1.6, 4.651, 6.668], [1.605, 4.647, 8.596], [3.227, 3.745, 9.217], [3.232, 3.727, 6.159], [-0.001, 1.85, 11.918], [-0.003, 1.847, 14.053], [1.644, 0.917, 14.579], [1.597, 0.828, 11.081], [-1.602, 4.679, 11.815], [-1.525, 4.735, 13.778], [-0.004, 3.764, 14.477], [0.002, 3.818, 11.172], [3.23, 1.848, 11.836], [3.23, 1.761, 13.939], [4.809, 0.924, 14.601], [4.86, 0.824, 11.08], [1.603, 4.68, 11.825], [1.528, 4.737, 13.796], [3.235, 3.754, 14.547], [3.227, 3.841, 11.177], [0.017, 1.887, 17.262], [0.129, 1.941, 19.435], [1.647, 0.935, 19.96], [1.747, 0.988, 16.518], [0.037, 1.844, 22.535], [-0.009, 1.841, 24.642], [1.635, 0.921, 25.051], [1.77, 0.856, 21.83], [-1.594, 4.668, 17.359], [-1.62, 4.639, 19.503], [0.007, 3.734, 20.035], [-0.015, 3.757, 16.377], [-1.607, 4.661, 22.482], [-1.637, 4.666, 24.389], [-0.02, 3.743, 24.99], [0.006, 3.861, 21.899], [3.204, 1.864, 17.253], [3.083, 1.928, 19.179], [4.794, 0.936, 19.953], [4.705, 1.003, 16.565], [3.217, 1.847, 22.544], [3.2, 1.859, 24.413], [4.79, 0.927, 25.042], [4.711, 0.847, 22.052], [1.598, 4.644, 17.312], [1.607, 4.49, 19.43], [3.207, 3.682, 19.985], [3.244, 3.588, 16.645], [1.61, 4.639, 22.544], [1.614, 4.646, 24.438], [3.223, 3.703, 24.987], [3.226, 3.696, 21.907], [0.003, 1.881, 27.619], [0.128, 1.969, 29.768], [1.626, 0.96, 30.293], [1.749, 0.986, 26.907], [-1.643, 4.653, 27.706], [-1.618, 4.66, 29.845], [0.011, 3.747, 30.376], [-0.03, 3.768, 26.805], [3.199, 1.884, 27.609], [3.09, 1.972, 29.553], [4.812, 0.962, 30.31], [4.684, 1.004, 26.929], [1.619, 4.638, 27.65], [1.612, 4.517, 29.773], [3.212, 3.732, 30.348], [3.232, 3.575, 26.852]]}, "run_times": ["r²SCAN+rVV10 relaxation of the 32-atom cell in our DFT code, 2 runs (32 atoms): 16 to 17 s each on 16 vCPUs (AMD EPYC).", "HSE06 levels of the 32-atom cell in our DFT code, 2 runs (32 atoms): 28 to 32 s each on 16 vCPUs (AMD EPYC, Intel Xeon).", "r²SCAN+rVV10 relaxation of a random cell of 256 atoms in our DFT code, 18 runs (256 atoms): 103 to 522 s each on 32 vCPUs (AMD EPYC, Intel Xeon).", "HSE06 levels of a random cell of 256 atoms in our DFT code, 6 runs (256 atoms): 136 to 535 s each on 32 vCPUs (AMD EPYC, Intel Xeon).", "HSE06 levels of a random cell of 256 atoms in our DFT code, 12 runs (256 atoms): 11 to 21 s each on one H200."]}